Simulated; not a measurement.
{"formula": "AgInSn2Se6", "space_group": "C2/c", "property": "Bader charges", "method": {"name": "r²SCAN+rVV10, with Bader's analysis of the density", "program": "our DFT code", "known_error": "In our tests on over 100 crystals, our DFT code's and VASP's mean charges of an element differed by 0.01 e in the median, and by about 0.3 e at most, in perchlorates, where our DFT code's match a calculation with all the electrons."}, "notes": ["A Bader charge is not an oxidation state: in a salt it's usually smaller, and in an alloy it also counts how the atoms share the space.", "Our own script averages the atoms' charges, and gives any maximum of the density on a bond between two like atoms of a non-metal or metalloid to those atoms.", "The values leave out spin–orbit coupling.", "The remaining notes are on the crystal's structure and ground state.", "r²SCAN+rVV10 puts Cu's and Ag's filled d levels too high, so such a compound's gap is typically 0.6 to 1.1 eV too narrow, and can close."], "values": {"mean_charges_e": {"Ag": 0.36, "In": 1.16, "Sn": 1.26, "Se": -0.67}, "mean_basin_volumes_Å3": {"Ag": 20.9, "In": 21.4, "Sn": 21.6, "Se": 33.4}}, "structure": {"cell": {"a": 13.809, "b": 12.457, "c": 7.162, "beta": 111.74}, "sites": [["Ag", "4e", 0, 0.197, 0.25], ["In", "4e", 0, 0.8184, 0.25], ["Sn", "8f", 0.1975, 0.4204, 0.2217], ["Se", "8f", 0.1073, 0.0661, 0.5857], ["Se", "8f", 0.1166, 0.4206, 0.4932], ["Se", "8f", 0.1432, 0.2286, 0.0985]], "relaxed_in": "r²SCAN+rVV10", "starting_structure": "a calculated one from the Alexandria database"}, "ground_state": {"method": "r²SCAN+rVV10", "program": "our DFT code", "energy_above_hull_meV_per_atom": 108, "magnetic_order": "none"}, "run_times": {"this_property": ["Our DFT code, r²SCAN+rVV10 single point with Bader charges (20 atoms, 75 k-points): 42 s on 16 vCPUs (Intel Xeon)."]}}